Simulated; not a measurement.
{"series": "Thermal ALD on Cu(111) with B2H6", "what_changes": "the metal's precursor", "about": "These values are gathered from the members' own records, and the series may have further members that aren't given here. A pair of members is compared in the methods that have both. The methods disagree on it if two put it in opposite orders, each by more than any stated margin, and it's otherwise too close to tell if one is within that margin. Signs are counted likewise. A percentage is null where the mean size is within the margin. Agreement between methods doesn't show that they're right.", "quantities": [{"quantity": "the lowest temperature at which the film grows, limited or not, in K", "methods_and_checks": ["The model has only the film's own surface and buries free carbon only where a quantity says so, so it can miss the decomposition that ends a real window. It assumes that by-products never return, so that an uphill cycle can run, that a dose of Si or B limits itself, and that just one layer of a compound film can react in a cycle, and mixes freely. It also assumes that H and a co-reactant's own species don't crowd the precursor's, though in DFT's layers they do. Many windows rest on that, so a note gives rev-vdW-DF2's value with shared crowding where it differs. Each cycle has its own list of steps, whose choice can change a carbon-bearing precursor's growth hundreds of times, and decide whether there is any. A full layer can jam, since a step's products need their whole size in it, which can give a false lack of growth. Growth can be very sensitive to those sizes: making one residue 7% smaller cut one cycle's a hundredfold, and giving fragments that differ only in H their own sizes, in place of one, moved some onsets by over 200 K, in several functionals alike. Growth counts as the film's where it's near its composition, the precursor doesn't go on depositing with its residues, and no one foreign solid stays favoured, with over one atom a nm² of its foreign elements on the face, through all the doses (in unlimited growth, the precursor's) of the last cycle, or of most of the last ones where they swing. One usually is after some dose, so a real film may be impure. Growth doesn't count as self-limited where a longer dose of the precursor, or of a co-reactant with Al or Zn, was found to raise the deposit steeply, to several layers. All four functionals put every checked deposition from a halide, a carbonyl or RuO4 too far uphill, by about half of its enthalpy's mean size, so a lack of growth, or etching, may be false even where they agree. This model missed our pass mark against published processes (70% of each outcome right, and temperatures within 50 K, better than guessing their median and 75% in order). So did an earlier version, whose cases guided its changes. It ran at its own doses, on flat faces, and is fitted to no case, but wasn't built blind to any. Growth counted, self-limited or not, at any temperature that the paper tried, unless one foreign solid stayed favoured. The figures are rev-vdW-DF2's. Its new cases are too few for a pass. Of 6 processes that grew the metal, it grew it in 3, but all of those are just old cases with one more dose. In 6 that grew an oxide or a nitride, it grew no metal, but nothing else either. For 7 precursors, its temperatures of decomposition were a mean 219 K from the published ones (42% of the absolute temperature; +162 K with its sign), or 120 K (23%; +40 K) if their carbon can become graphite, against 85 K for guessing their median. Many of the published ones are only upper bounds, and one is disputed. On the old cases, which are no test of the changes, it grew the metal in 19 of the 24 that did (RPBE in 4, and rev-vdW-DF2 in 2 if every adsorbate crowds every other), and wrongly in 3 of the 11 that didn't. It was off by 78 K (16%; +58 K) in 18 lowest reported temperatures of growth, against 47 K for guessing, and by 267 K (50%; +255 K) in 8 of decomposition, or 126 K (24%; +37 K) with graphite, against 86 K. Most of the processes that grew the metal burn the ligands of Ru, Rh or Ir, and none confirms the model's growth from a chloride, or of a silicide or an aluminide. The model also missed our pass mark on published processes for Co, Cu, Ni, Pt, W and four nitrides, with no silicide or aluminide among them. They were listed beforehand, but the model was then changed after runs on closely related cycles, and a few weren't calculated. In rev-vdW-DF2 it grew the metal in 13 of 15 that did (7 if every adsorbate crowds every other, and 4 in RPBE), though two of those were only a Cu precursor's own decomposition. The count stayed at 13 until more of nitrogen's steps were added, which made it 14, but that came after these results had been seen, so the gain is no test. It grew the metal in just 2 of 12 more that had been set aside as poorer tests. It grew a conducting nitride in 2 of 10 that did, and only from 450 °C. Of 28 that gave an oxide, another nitride or nothing, it wrongly grew the conductor in 11 (4 with that crowding), and nothing in 14. With O₂ or O₃ as the only co-reactant, all 12 processes of Co, Cu, Ni and W really gave oxides, but it gave the metal in 7. It was off by a mean 122 K (23% of the absolute temperature; +89 K with its sign) in 11 lowest reported temperatures of growth, most of all on the nitrides, against 79 K for guessing their median. In 11 temperatures of decomposition, many only bounds and none on Cu or Ni, it was off by 264 K (51%; +264 K), or 135 K (26%; +84 K) with graphite, against 66 K."], "members": [{"member": "Cu(P(CH3)3)(acac)", "note": "None up to 923 K in RPBE. Perhaps lower in rev-vdW-DF2, r²SCAN+rVV10 and optB88-vdW. The precursor's carbon has no sink in the model's main runs, so any that stays shuts the face, and limits the growth by assumption. A lack of deposition by the precursor alone, or a window's upper end, is therefore no sign that it's stable. In the other limit, if its carbon can also become graphite with no barrier, which may be too easy, the precursor alone first goes on depositing at 50 °C in rev-vdW-DF2. Growth counts as self-limited at 200 °C in r²SCAN+rVV10; 175 to 200 °C in optB88-vdW, though it's unlimited at a lower temperature. Only thresholds tell the two apart, so it may still rise in step with the dose. ", "rev-vdW-DF2": 323.0, "r²SCAN+rVV10": 323.0, "optB88-vdW": 323.0}, {"member": "Cu(acac)2", "note": "None up to 923 K in RPBE. Perhaps lower in rev-vdW-DF2, r²SCAN+rVV10 and optB88-vdW. The model keeps such atoms on top, for another dose to remove, so a real film may be less pure, or that solid. As the precursor lands, a ligand already lets go of much of its hold on the metal, so its binding includes that, and its first barriers aren't those of the whole molecule. Whether a search finds such a form is partly chance, and can make similar precursors' binding differ by over 2 eV. The precursor's carbon has no sink in the model's main runs, so any that stays shuts the face, and limits the growth by assumption. A lack of deposition by the precursor alone, or a window's upper end, is therefore no sign that it's stable. In the other limit, if its carbon can also become graphite with no barrier, which may be too easy, the precursor alone first goes on depositing at 450 °C in rev-vdW-DF2.", "rev-vdW-DF2": 323.0, "r²SCAN+rVV10": 323.0, "optB88-vdW": 323.0}, {"member": "Cu(dmap)2", "note": "None up to 923 K in RPBE. Perhaps lower in rev-vdW-DF2, r²SCAN+rVV10 and optB88-vdW. Published ALD with this precursor runs at 80 to 175 °C, so any deposition by itself there, and the unlimited growth that follows from it, are probably false. As the precursor lands, a ligand already lets go of much of its hold on the metal, so its binding includes that, and its first barriers aren't those of the whole molecule. Whether a search finds such a form is partly chance, and can make similar precursors' binding differ by over 2 eV. The precursor's carbon has no sink in the model's main runs, so any that stays shuts the face, and limits the growth by assumption. A lack of deposition by the precursor alone, or a window's upper end, is therefore no sign that it's stable. In the other limit, if its carbon can also become graphite with no barrier, which may be too easy, the precursor alone first goes on depositing at 50 °C in rev-vdW-DF2.", "rev-vdW-DF2": 323.0, "r²SCAN+rVV10": 323.0, "optB88-vdW": 323.0}, {"member": "Cu(hfac)(cod)", "note": "None up to 923 K in r²SCAN+rVV10 and RPBE. Perhaps lower in rev-vdW-DF2 and optB88-vdW. The cycles already deposit from 348 K in r²SCAN+rVV10 (solid C), and only the favouring of that solid keeps this from counting. How much of it would form wasn't calculated. As the precursor lands, a ligand already lets go of much of its hold on the metal, so its binding includes that, and its first barriers aren't those of the whole molecule. Whether a search finds such a form is partly chance, and can make similar precursors' binding differ by over 2 eV. The precursor's carbon has no sink in the model's main runs, so any that stays shuts the face, and limits the growth by assumption. A lack of deposition by the precursor alone, or a window's upper end, is therefore no sign that it's stable. In the other limit, if its carbon can also become graphite with no barrier, which may be too easy, the precursor alone first goes on depositing at 50 °C in rev-vdW-DF2. At 175 to 200 °C in rev-vdW-DF2; 250 °C in optB88-vdW growth counts as unlimited only because it's over 30 atoms a nm². It may be saturated, since one layer of Si or B can reduce about 40. Growth counts as self-limited at 225 to 250 °C in rev-vdW-DF2; 200 to 250 °C in r²SCAN+rVV10; 275 to 300 °C in optB88-vdW, though it's unlimited at a lower temperature. Only thresholds tell the two apart, so it may still rise in step with the dose.", "rev-vdW-DF2": 323.0, "optB88-vdW": 323.0}, {"member": "Cu(hfac)(vtms)", "note": "None up to 923 K in RPBE. Perhaps lower in rev-vdW-DF2, r²SCAN+rVV10 and optB88-vdW. The precursor's carbon has no sink in the model's main runs, so any that stays shuts the face, and limits the growth by assumption. A lack of deposition by the precursor alone, or a window's upper end, is therefore no sign that it's stable. Other residues, or fragments that don't reach bare C, can still shut the face, so that is no sign of stability either.", "rev-vdW-DF2": 323.0, "r²SCAN+rVV10": 323.0, "optB88-vdW": 323.0}, {"member": "Cu(hfac)2", "note": "None up to 923 K in RPBE. Perhaps lower in rev-vdW-DF2, r²SCAN+rVV10 and optB88-vdW. As the precursor lands, a ligand already lets go of much of its hold on the metal, so its binding includes that, and its first barriers aren't those of the whole molecule. Whether a search finds such a form is partly chance, and can make similar precursors' binding differ by over 2 eV. The precursor's carbon has no sink in the model's main runs, so any that stays shuts the face, and limits the growth by assumption. A lack of deposition by the precursor alone, or a window's upper end, is therefore no sign that it's stable. Other residues, or fragments that don't reach bare C, can still shut the face, so that is no sign of stability either.", "rev-vdW-DF2": 323.0, "r²SCAN+rVV10": 323.0, "optB88-vdW": 323.0}, {"member": "[Cu(Me-amd)]2", "note": "None up to 923 K in RPBE. Perhaps lower in rev-vdW-DF2, r²SCAN+rVV10 and optB88-vdW. The cycles already deposit from 698 K in RPBE (solid B), and only the favouring of that solid keeps this from counting. How much of it would form wasn't calculated. The model keeps such atoms on top, for another dose to remove, so a real film may be less pure, or that solid. As the precursor lands, a ligand already lets go of much of its hold on the metal, so its binding includes that, and its first barriers aren't those of the whole molecule. Whether a search finds such a form is partly chance, and can make similar precursors' binding differ by over 2 eV. The precursor's carbon has no sink in the model's main runs, so any that stays shuts the face, and limits the growth by assumption. A lack of deposition by the precursor alone, or a window's upper end, is therefore no sign that it's stable. In the other limit, if its carbon can also become graphite with no barrier, which may be too easy, the precursor alone first goes on depositing at 125 °C in rev-vdW-DF2.", "rev-vdW-DF2": 323.0, "r²SCAN+rVV10": 323.0, "optB88-vdW": 323.0}, {"member": "[Cu(iPr-amd)]2", "note": "None up to 923 K in RPBE. Perhaps lower in rev-vdW-DF2, r²SCAN+rVV10 and optB88-vdW. The cycles already deposit from 923 K in RPBE (solid B), and only the favouring of that solid keeps this from counting. How much of it would form wasn't calculated. The model keeps such atoms on top, for another dose to remove, so a real film may be less pure, or that solid. As the precursor lands, a ligand already lets go of much of its hold on the metal, so its binding includes that, and its first barriers aren't those of the whole molecule. Whether a search finds such a form is partly chance, and can make similar precursors' binding differ by over 2 eV. The precursor's carbon has no sink in the model's main runs, so any that stays shuts the face, and limits the growth by assumption. A lack of deposition by the precursor alone, or a window's upper end, is therefore no sign that it's stable. In the other limit, if its carbon can also become graphite with no barrier, which may be too easy, the precursor alone first goes on depositing at 50 °C in rev-vdW-DF2. Only thresholds tell the two apart, so it may still rise in step with the dose.", "rev-vdW-DF2": 323.0, "r²SCAN+rVV10": 323.0, "optB88-vdW": 323.0}, {"member": "[CuCl]3", "note": "Perhaps lower in rev-vdW-DF2, r²SCAN+rVV10, optB88-vdW and RPBE. The model keeps such atoms on top, for another dose to remove, so a real film may be less pure, or that solid. For this halide the functionals may err downhill. rev-vdW-DF2's enthalpy of 1/4 [CuCl]4(g) → Cu(s) + 1/2 Cl2(g) at 25 °C is 0.72 eV, 28% under ωB97M-V's 1.00 (which uses the metal's measured sublimation), and optB88-vdW's is near it. So their growth, above all by the precursor alone, may be false or begin too cold. In rev-vdW-DF2 CuCl's dose is over 10,000 times its vapour pressure at 50 °C, so it would probably just condense there. The model doesn't let it, so any growth there may be false. At 300 to 350 °C in rev-vdW-DF2; 350 °C in r²SCAN+rVV10; 300 to 325 °C in optB88-vdW the cycles don't settle, but swing, and their mean is given. Such swings need the model's uniform layer, and may not be real.", "rev-vdW-DF2": 323.0, "r²SCAN+rVV10": 323.0, "optB88-vdW": 323.0, "RPBE": 323.0}, {"member": "[CuI]3", "note": "None up to 923 K in r²SCAN+rVV10. With shared crowding, 373 K. The cycles already deposit from 323 K in rev-vdW-DF2 (solid B) and 373 K in r²SCAN+rVV10 (solid B), and only the favouring of that solid keeps this from counting. How much of it would form wasn't calculated. For this halide the functionals may err downhill. rev-vdW-DF2's enthalpy of 1/4 [CuI]4(g) → Cu(s) + 1/2 I2(g) at 25 °C is 0.16 eV, 62% under ωB97M-V's 0.42 (which uses the metal's measured sublimation), and optB88-vdW's is near it. So their growth, above all by the precursor alone, may be false or begin too cold. In rev-vdW-DF2 CuI's dose is over 10,000 times its vapour pressure at 50 to 175 °C, so it would probably just condense there. The model doesn't let it, so any growth there may be false. At 275 °C in r²SCAN+rVV10; 350 °C in RPBE the cycles don't settle, but swing, and their mean is given. Such swings need the model's uniform layer, and may not be real.", "rev-vdW-DF2": 873.0, "optB88-vdW": 348.0, "RPBE": 373.0}], "agreement": {"all methods but RPBE": {"on_each_member's_sign": {"agree": 10, "disagree": 0}, "on_each_pair's_order": {"agree": 0, "disagree": 0, "too_close_to_tell": 45}}, "all methods": {"on_each_member's_sign": {"agree": 10, "disagree": 0}, "on_each_pair's_order": {"agree": 0, "disagree": 0, "too_close_to_tell": 45}}, "optB88-vdW against rev-vdW-DF2": {"on_each_member's_sign": {"agree": 10, "disagree": 0}, "on_each_pair's_order": {"agree": 0, "disagree": 0, "too_close_to_tell": 45}, "mean_difference": -52.5, "mean_absolute_difference_as_percent_of_the_mean_size": 13.9, "mean_absolute_difference_in_changes_between_members_as_percent_of_their_mean_size": 95.5}, "r²SCAN+rVV10 against rev-vdW-DF2": {"on_each_member's_sign": {"agree": 8, "disagree": 0}, "on_each_pair's_order": {"agree": 0, "disagree": 0, "too_close_to_tell": 28}, "mean_difference": 0.0, "mean_absolute_difference_as_percent_of_the_mean_size": 0.0, "mean_absolute_difference_in_changes_between_members_as_percent_of_their_mean_size": null}, "RPBE against rev-vdW-DF2": {"on_each_member's_sign": {"agree": 2, "disagree": 0}, "on_each_pair's_order": {"agree": 1, "disagree": 0}, "mean_difference": -250.0, "mean_absolute_difference_as_percent_of_the_mean_size": 41.8, "mean_absolute_difference_in_changes_between_members_as_percent_of_their_mean_size": 90.9}}}, {"quantity": "the lowest temperature at which the precursor by itself goes on depositing its metal, or a carbide, nitride, oxide or phosphide of it, in K", "methods_and_checks": ["The model has only the film's own surface and buries free carbon only where a quantity says so, so it can miss the decomposition that ends a real window. It assumes that by-products never return, so that an uphill cycle can run, that a dose of Si or B limits itself, and that just one layer of a compound film can react in a cycle, and mixes freely. It also assumes that H and a co-reactant's own species don't crowd the precursor's, though in DFT's layers they do. Many windows rest on that, so a note gives rev-vdW-DF2's value with shared crowding where it differs. Each cycle has its own list of steps, whose choice can change a carbon-bearing precursor's growth hundreds of times, and decide whether there is any. A full layer can jam, since a step's products need their whole size in it, which can give a false lack of growth. Growth can be very sensitive to those sizes: making one residue 7% smaller cut one cycle's a hundredfold, and giving fragments that differ only in H their own sizes, in place of one, moved some onsets by over 200 K, in several functionals alike. Growth counts as the film's where it's near its composition, the precursor doesn't go on depositing with its residues, and no one foreign solid stays favoured, with over one atom a nm² of its foreign elements on the face, through all the doses (in unlimited growth, the precursor's) of the last cycle, or of most of the last ones where they swing. One usually is after some dose, so a real film may be impure. Growth doesn't count as self-limited where a longer dose of the precursor, or of a co-reactant with Al or Zn, was found to raise the deposit steeply, to several layers. All four functionals put every checked deposition from a halide, a carbonyl or RuO4 too far uphill, by about half of its enthalpy's mean size, so a lack of growth, or etching, may be false even where they agree. This model missed our pass mark against published processes (70% of each outcome right, and temperatures within 50 K, better than guessing their median and 75% in order). So did an earlier version, whose cases guided its changes. It ran at its own doses, on flat faces, and is fitted to no case, but wasn't built blind to any. Growth counted, self-limited or not, at any temperature that the paper tried, unless one foreign solid stayed favoured. The figures are rev-vdW-DF2's. Its new cases are too few for a pass. Of 6 processes that grew the metal, it grew it in 3, but all of those are just old cases with one more dose. In 6 that grew an oxide or a nitride, it grew no metal, but nothing else either. For 7 precursors, its temperatures of decomposition were a mean 219 K from the published ones (42% of the absolute temperature; +162 K with its sign), or 120 K (23%; +40 K) if their carbon can become graphite, against 85 K for guessing their median. Many of the published ones are only upper bounds, and one is disputed. On the old cases, which are no test of the changes, it grew the metal in 19 of the 24 that did (RPBE in 4, and rev-vdW-DF2 in 2 if every adsorbate crowds every other), and wrongly in 3 of the 11 that didn't. It was off by 78 K (16%; +58 K) in 18 lowest reported temperatures of growth, against 47 K for guessing, and by 267 K (50%; +255 K) in 8 of decomposition, or 126 K (24%; +37 K) with graphite, against 86 K. Most of the processes that grew the metal burn the ligands of Ru, Rh or Ir, and none confirms the model's growth from a chloride, or of a silicide or an aluminide. The model also missed our pass mark on published processes for Co, Cu, Ni, Pt, W and four nitrides, with no silicide or aluminide among them. They were listed beforehand, but the model was then changed after runs on closely related cycles, and a few weren't calculated. In rev-vdW-DF2 it grew the metal in 13 of 15 that did (7 if every adsorbate crowds every other, and 4 in RPBE), though two of those were only a Cu precursor's own decomposition. The count stayed at 13 until more of nitrogen's steps were added, which made it 14, but that came after these results had been seen, so the gain is no test. It grew the metal in just 2 of 12 more that had been set aside as poorer tests. It grew a conducting nitride in 2 of 10 that did, and only from 450 °C. Of 28 that gave an oxide, another nitride or nothing, it wrongly grew the conductor in 11 (4 with that crowding), and nothing in 14. With O₂ or O₃ as the only co-reactant, all 12 processes of Co, Cu, Ni and W really gave oxides, but it gave the metal in 7. It was off by a mean 122 K (23% of the absolute temperature; +89 K with its sign) in 11 lowest reported temperatures of growth, most of all on the nitrides, against 79 K for guessing their median. In 11 temperatures of decomposition, many only bounds and none on Cu or Ni, it was off by 264 K (51%; +264 K), or 135 K (26%; +84 K) with graphite, against 66 K."], "members": [{"member": "Cu(P(CH3)3)(acac)", "note": "No temperature can be given in RPBE. Perhaps lower in rev-vdW-DF2, r²SCAN+rVV10 and optB88-vdW. The precursor's carbon has no sink in the model's main runs, so any that stays shuts the face, and limits the growth by assumption. A lack of deposition by the precursor alone, or a window's upper end, is therefore no sign that it's stable. In the other limit, if its carbon can also become graphite with no barrier, which may be too easy, the precursor alone first goes on depositing at 50 °C in rev-vdW-DF2.", "rev-vdW-DF2": 323.0, "r²SCAN+rVV10": 323.0, "optB88-vdW": 323.0}, {"member": "Cu(acac)2", "note": "No temperature can be given in RPBE. With shared crowding, none. As the precursor lands, a ligand already lets go of much of its hold on the metal, so its binding includes that, and its first barriers aren't those of the whole molecule. Whether a search finds such a form is partly chance, and can make similar precursors' binding differ by over 2 eV. The precursor's carbon has no sink in the model's main runs, so any that stays shuts the face, and limits the growth by assumption. A lack of deposition by the precursor alone, or a window's upper end, is therefore no sign that it's stable. In the other limit, if its carbon can also become graphite with no barrier, which may be too easy, the precursor alone first goes on depositing at 450 °C in rev-vdW-DF2.", "rev-vdW-DF2": 923.0, "r²SCAN+rVV10": 923.0, "optB88-vdW": 923.0}, {"member": "Cu(dmap)2", "note": "No temperature can be given in RPBE. Perhaps lower in rev-vdW-DF2, r²SCAN+rVV10 and optB88-vdW. Published ALD with this precursor runs at 80 to 175 °C, so any deposition by itself there, and the unlimited growth that follows from it, are probably false. As the precursor lands, a ligand already lets go of much of its hold on the metal, so its binding includes that, and its first barriers aren't those of the whole molecule. Whether a search finds such a form is partly chance, and can make similar precursors' binding differ by over 2 eV. The precursor's carbon has no sink in the model's main runs, so any that stays shuts the face, and limits the growth by assumption. A lack of deposition by the precursor alone, or a window's upper end, is therefore no sign that it's stable. In the other limit, if its carbon can also become graphite with no barrier, which may be too easy, the precursor alone first goes on depositing at 50 °C in rev-vdW-DF2.", "rev-vdW-DF2": 323.0, "r²SCAN+rVV10": 323.0, "optB88-vdW": 323.0}, {"member": "Cu(hfac)(cod)", "note": "No temperature can be given in RPBE. Perhaps lower in rev-vdW-DF2, r²SCAN+rVV10 and optB88-vdW. As the precursor lands, a ligand already lets go of much of its hold on the metal, so its binding includes that, and its first barriers aren't those of the whole molecule. Whether a search finds such a form is partly chance, and can make similar precursors' binding differ by over 2 eV. The precursor's carbon has no sink in the model's main runs, so any that stays shuts the face, and limits the growth by assumption. A lack of deposition by the precursor alone, or a window's upper end, is therefore no sign that it's stable. In the other limit, if its carbon can also become graphite with no barrier, which may be too easy, the precursor alone first goes on depositing at 50 °C in rev-vdW-DF2.", "rev-vdW-DF2": 323.0, "r²SCAN+rVV10": 323.0, "optB88-vdW": 323.0}, {"member": "Cu(hfac)(vtms)", "note": "No temperature can be given in rev-vdW-DF2, r²SCAN+rVV10, optB88-vdW and RPBE. The precursor's carbon has no sink in the model's main runs, so any that stays shuts the face, and limits the growth by assumption. A lack of deposition by the precursor alone, or a window's upper end, is therefore no sign that it's stable. Other residues, or fragments that don't reach bare C, can still shut the face, so that is no sign of stability either."}, {"member": "Cu(hfac)2", "note": "No temperature can be given in rev-vdW-DF2, r²SCAN+rVV10, optB88-vdW and RPBE. As the precursor lands, a ligand already lets go of much of its hold on the metal, so its binding includes that, and its first barriers aren't those of the whole molecule. Whether a search finds such a form is partly chance, and can make similar precursors' binding differ by over 2 eV. The precursor's carbon has no sink in the model's main runs, so any that stays shuts the face, and limits the growth by assumption. A lack of deposition by the precursor alone, or a window's upper end, is therefore no sign that it's stable. Other residues, or fragments that don't reach bare C, can still shut the face, so that is no sign of stability either."}, {"member": "[Cu(Me-amd)]2", "note": "As the precursor lands, a ligand already lets go of much of its hold on the metal, so its binding includes that, and its first barriers aren't those of the whole molecule. Whether a search finds such a form is partly chance, and can make similar precursors' binding differ by over 2 eV. The precursor's carbon has no sink in the model's main runs, so any that stays shuts the face, and limits the growth by assumption. A lack of deposition by the precursor alone, or a window's upper end, is therefore no sign that it's stable. In the other limit, if its carbon can also become graphite with no barrier, which may be too easy, the precursor alone first goes on depositing at 125 °C in rev-vdW-DF2.", "rev-vdW-DF2": 398.0, "r²SCAN+rVV10": 348.0, "optB88-vdW": 398.0, "RPBE": 698.0}, {"member": "[Cu(iPr-amd)]2", "note": "No temperature can be given in RPBE. Perhaps lower in rev-vdW-DF2, r²SCAN+rVV10 and optB88-vdW. As the precursor lands, a ligand already lets go of much of its hold on the metal, so its binding includes that, and its first barriers aren't those of the whole molecule. Whether a search finds such a form is partly chance, and can make similar precursors' binding differ by over 2 eV. The precursor's carbon has no sink in the model's main runs, so any that stays shuts the face, and limits the growth by assumption. A lack of deposition by the precursor alone, or a window's upper end, is therefore no sign that it's stable. In the other limit, if its carbon can also become graphite with no barrier, which may be too easy, the precursor alone first goes on depositing at 50 °C in rev-vdW-DF2.", "rev-vdW-DF2": 323.0, "r²SCAN+rVV10": 323.0, "optB88-vdW": 323.0}, {"member": "[CuCl]3", "note": "None up to 923 K in RPBE. For this halide the functionals may err downhill. rev-vdW-DF2's enthalpy of 1/4 [CuCl]4(g) → Cu(s) + 1/2 Cl2(g) at 25 °C is 0.72 eV, 28% under ωB97M-V's 1.00 (which uses the metal's measured sublimation), and optB88-vdW's is near it. So their growth, above all by the precursor alone, may be false or begin too cold. In rev-vdW-DF2 CuCl's dose is over 10,000 times its vapour pressure at 50 °C, so it would probably just condense there. The model doesn't let it, so any growth there may be false.", "rev-vdW-DF2": 773.0, "r²SCAN+rVV10": 798.0, "optB88-vdW": 798.0}, {"member": "[CuI]3", "note": "For this halide the functionals may err downhill. rev-vdW-DF2's enthalpy of 1/4 [CuI]4(g) → Cu(s) + 1/2 I2(g) at 25 °C is 0.16 eV, 62% under ωB97M-V's 0.42 (which uses the metal's measured sublimation), and optB88-vdW's is near it. So their growth, above all by the precursor alone, may be false or begin too cold. In rev-vdW-DF2 CuI's dose is over 10,000 times its vapour pressure at 50 to 175 °C, so it would probably just condense there. The model doesn't let it, so any growth there may be false.", "rev-vdW-DF2": 598.0, "r²SCAN+rVV10": 673.0, "optB88-vdW": 598.0, "RPBE": 548.0}], "agreement": {"all methods but RPBE": {"on_each_member's_sign": {"agree": 8, "disagree": 0}, "on_each_pair's_order": {"agree": 18, "disagree": 0, "too_close_to_tell": 10}}, "all methods": {"on_each_member's_sign": {"agree": 8, "disagree": 0}, "on_each_pair's_order": {"agree": 17, "disagree": 1, "too_close_to_tell": 10}}, "r²SCAN+rVV10 against rev-vdW-DF2": {"on_each_member's_sign": {"agree": 8, "disagree": 0}, "on_each_pair's_order": {"agree": 18, "disagree": 0, "too_close_to_tell": 10}, "mean_difference": 6.25, "mean_absolute_difference_as_percent_of_the_mean_size": 3.8, "mean_absolute_difference_in_changes_between_members_as_percent_of_their_mean_size": 13.6}, "optB88-vdW against rev-vdW-DF2": {"on_each_member's_sign": {"agree": 8, "disagree": 0}, "on_each_pair's_order": {"agree": 22, "disagree": 0, "too_close_to_tell": 6}, "mean_difference": 3.12, "mean_absolute_difference_as_percent_of_the_mean_size": 0.6, "mean_absolute_difference_in_changes_between_members_as_percent_of_their_mean_size": 2.4}, "RPBE against rev-vdW-DF2": {"on_each_member's_sign": {"agree": 2, "disagree": 0}, "on_each_pair's_order": {"agree": 0, "disagree": 1}, "mean_difference": 125.0, "mean_absolute_difference_as_percent_of_the_mean_size": 35.1, "mean_absolute_difference_in_changes_between_members_as_percent_of_their_mean_size": 175.0}}}, {"quantity": "the lowest temperature at which one dose of the precursor by itself leaves a C atom a nm² in broken ligands, in K", "methods_and_checks": ["The model has only the film's own surface and buries free carbon only where a quantity says so, so it can miss the decomposition that ends a real window. It assumes that by-products never return, so that an uphill cycle can run, that a dose of Si or B limits itself, and that just one layer of a compound film can react in a cycle, and mixes freely. It also assumes that H and a co-reactant's own species don't crowd the precursor's, though in DFT's layers they do. Many windows rest on that, so a note gives rev-vdW-DF2's value with shared crowding where it differs. Each cycle has its own list of steps, whose choice can change a carbon-bearing precursor's growth hundreds of times, and decide whether there is any. A full layer can jam, since a step's products need their whole size in it, which can give a false lack of growth. Growth can be very sensitive to those sizes: making one residue 7% smaller cut one cycle's a hundredfold, and giving fragments that differ only in H their own sizes, in place of one, moved some onsets by over 200 K, in several functionals alike. Growth counts as the film's where it's near its composition, the precursor doesn't go on depositing with its residues, and no one foreign solid stays favoured, with over one atom a nm² of its foreign elements on the face, through all the doses (in unlimited growth, the precursor's) of the last cycle, or of most of the last ones where they swing. One usually is after some dose, so a real film may be impure. Growth doesn't count as self-limited where a longer dose of the precursor, or of a co-reactant with Al or Zn, was found to raise the deposit steeply, to several layers. All four functionals put every checked deposition from a halide, a carbonyl or RuO4 too far uphill, by about half of its enthalpy's mean size, so a lack of growth, or etching, may be false even where they agree. This model missed our pass mark against published processes (70% of each outcome right, and temperatures within 50 K, better than guessing their median and 75% in order). So did an earlier version, whose cases guided its changes. It ran at its own doses, on flat faces, and is fitted to no case, but wasn't built blind to any. Growth counted, self-limited or not, at any temperature that the paper tried, unless one foreign solid stayed favoured. The figures are rev-vdW-DF2's. Its new cases are too few for a pass. Of 6 processes that grew the metal, it grew it in 3, but all of those are just old cases with one more dose. In 6 that grew an oxide or a nitride, it grew no metal, but nothing else either. For 7 precursors, its temperatures of decomposition were a mean 219 K from the published ones (42% of the absolute temperature; +162 K with its sign), or 120 K (23%; +40 K) if their carbon can become graphite, against 85 K for guessing their median. Many of the published ones are only upper bounds, and one is disputed. On the old cases, which are no test of the changes, it grew the metal in 19 of the 24 that did (RPBE in 4, and rev-vdW-DF2 in 2 if every adsorbate crowds every other), and wrongly in 3 of the 11 that didn't. It was off by 78 K (16%; +58 K) in 18 lowest reported temperatures of growth, against 47 K for guessing, and by 267 K (50%; +255 K) in 8 of decomposition, or 126 K (24%; +37 K) with graphite, against 86 K. Most of the processes that grew the metal burn the ligands of Ru, Rh or Ir, and none confirms the model's growth from a chloride, or of a silicide or an aluminide. The model also missed our pass mark on published processes for Co, Cu, Ni, Pt, W and four nitrides, with no silicide or aluminide among them. They were listed beforehand, but the model was then changed after runs on closely related cycles, and a few weren't calculated. In rev-vdW-DF2 it grew the metal in 13 of 15 that did (7 if every adsorbate crowds every other, and 4 in RPBE), though two of those were only a Cu precursor's own decomposition. The count stayed at 13 until more of nitrogen's steps were added, which made it 14, but that came after these results had been seen, so the gain is no test. It grew the metal in just 2 of 12 more that had been set aside as poorer tests. It grew a conducting nitride in 2 of 10 that did, and only from 450 °C. Of 28 that gave an oxide, another nitride or nothing, it wrongly grew the conductor in 11 (4 with that crowding), and nothing in 14. With O₂ or O₃ as the only co-reactant, all 12 processes of Co, Cu, Ni and W really gave oxides, but it gave the metal in 7. It was off by a mean 122 K (23% of the absolute temperature; +89 K with its sign) in 11 lowest reported temperatures of growth, most of all on the nitrides, against 79 K for guessing their median. In 11 temperatures of decomposition, many only bounds and none on Cu or Ni, it was off by 264 K (51%; +264 K), or 135 K (26%; +84 K) with graphite, against 66 K."], "members": [{"member": "Cu(P(CH3)3)(acac)", "note": "None up to 923 K in RPBE. Perhaps lower in r²SCAN+rVV10. The precursor's carbon has no sink in the model's main runs, so any that stays shuts the face, and limits the growth by assumption. A lack of deposition by the precursor alone, or a window's upper end, is therefore no sign that it's stable. In the other limit, if its carbon can also become graphite with no barrier, which may be too easy, the precursor alone first goes on depositing at 50 °C in rev-vdW-DF2.", "rev-vdW-DF2": 398.0, "r²SCAN+rVV10": 323.0, "optB88-vdW": 448.0}, {"member": "Cu(acac)2", "note": "None up to 923 K in RPBE. Perhaps lower in r²SCAN+rVV10. As the precursor lands, a ligand already lets go of much of its hold on the metal, so its binding includes that, and its first barriers aren't those of the whole molecule. Whether a search finds such a form is partly chance, and can make similar precursors' binding differ by over 2 eV. The precursor's carbon has no sink in the model's main runs, so any that stays shuts the face, and limits the growth by assumption. A lack of deposition by the precursor alone, or a window's upper end, is therefore no sign that it's stable. In the other limit, if its carbon can also become graphite with no barrier, which may be too easy, the precursor alone first goes on depositing at 450 °C in rev-vdW-DF2.", "rev-vdW-DF2": 398.0, "r²SCAN+rVV10": 323.0, "optB88-vdW": 448.0}, {"member": "Cu(dmap)2", "note": "None up to 923 K in rev-vdW-DF2, optB88-vdW and RPBE. Published ALD with this precursor runs at 80 to 175 °C, so any deposition by itself there, and the unlimited growth that follows from it, are probably false. As the precursor lands, a ligand already lets go of much of its hold on the metal, so its binding includes that, and its first barriers aren't those of the whole molecule. Whether a search finds such a form is partly chance, and can make similar precursors' binding differ by over 2 eV. The precursor's carbon has no sink in the model's main runs, so any that stays shuts the face, and limits the growth by assumption. A lack of deposition by the precursor alone, or a window's upper end, is therefore no sign that it's stable. In the other limit, if its carbon can also become graphite with no barrier, which may be too easy, the precursor alone first goes on depositing at 50 °C in rev-vdW-DF2.", "r²SCAN+rVV10": 698.0}, {"member": "Cu(hfac)(cod)", "note": "None up to 923 K in RPBE. As the precursor lands, a ligand already lets go of much of its hold on the metal, so its binding includes that, and its first barriers aren't those of the whole molecule. Whether a search finds such a form is partly chance, and can make similar precursors' binding differ by over 2 eV. The precursor's carbon has no sink in the model's main runs, so any that stays shuts the face, and limits the growth by assumption. A lack of deposition by the precursor alone, or a window's upper end, is therefore no sign that it's stable. In the other limit, if its carbon can also become graphite with no barrier, which may be too easy, the precursor alone first goes on depositing at 50 °C in rev-vdW-DF2.", "rev-vdW-DF2": 373.0, "r²SCAN+rVV10": 348.0, "optB88-vdW": 398.0}, {"member": "Cu(hfac)(vtms)", "note": "None up to 923 K in RPBE. The precursor's carbon has no sink in the model's main runs, so any that stays shuts the face, and limits the growth by assumption. A lack of deposition by the precursor alone, or a window's upper end, is therefore no sign that it's stable. Other residues, or fragments that don't reach bare C, can still shut the face, so that is no sign of stability either.", "rev-vdW-DF2": 373.0, "r²SCAN+rVV10": 348.0, "optB88-vdW": 398.0}, {"member": "Cu(hfac)2", "note": "None up to 923 K in RPBE. As the precursor lands, a ligand already lets go of much of its hold on the metal, so its binding includes that, and its first barriers aren't those of the whole molecule. Whether a search finds such a form is partly chance, and can make similar precursors' binding differ by over 2 eV. The precursor's carbon has no sink in the model's main runs, so any that stays shuts the face, and limits the growth by assumption. A lack of deposition by the precursor alone, or a window's upper end, is therefore no sign that it's stable. Other residues, or fragments that don't reach bare C, can still shut the face, so that is no sign of stability either.", "rev-vdW-DF2": 373.0, "r²SCAN+rVV10": 373.0, "optB88-vdW": 398.0}, {"member": "[Cu(Me-amd)]2", "note": "None up to 923 K in RPBE. As the precursor lands, a ligand already lets go of much of its hold on the metal, so its binding includes that, and its first barriers aren't those of the whole molecule. Whether a search finds such a form is partly chance, and can make similar precursors' binding differ by over 2 eV. The precursor's carbon has no sink in the model's main runs, so any that stays shuts the face, and limits the growth by assumption. A lack of deposition by the precursor alone, or a window's upper end, is therefore no sign that it's stable. In the other limit, if its carbon can also become graphite with no barrier, which may be too easy, the precursor alone first goes on depositing at 125 °C in rev-vdW-DF2.", "rev-vdW-DF2": 398.0, "r²SCAN+rVV10": 423.0, "optB88-vdW": 698.0}, {"member": "[Cu(iPr-amd)]2", "note": "Perhaps lower in rev-vdW-DF2 and r²SCAN+rVV10. As the precursor lands, a ligand already lets go of much of its hold on the metal, so its binding includes that, and its first barriers aren't those of the whole molecule. Whether a search finds such a form is partly chance, and can make similar precursors' binding differ by over 2 eV. The precursor's carbon has no sink in the model's main runs, so any that stays shuts the face, and limits the growth by assumption. A lack of deposition by the precursor alone, or a window's upper end, is therefore no sign that it's stable. In the other limit, if its carbon can also become graphite with no barrier, which may be too easy, the precursor alone first goes on depositing at 50 °C in rev-vdW-DF2.", "rev-vdW-DF2": 323.0, "r²SCAN+rVV10": 323.0, "optB88-vdW": 348.0, "RPBE": 723.0}], "agreement": {"all methods but RPBE": {"on_each_member's_sign": {"agree": 7, "disagree": 0}, "on_each_pair's_order": {"agree": 2, "disagree": 2, "too_close_to_tell": 17}}, "all methods": {"on_each_member's_sign": {"agree": 7, "disagree": 0}, "on_each_pair's_order": {"agree": 2, "disagree": 2, "too_close_to_tell": 17}}, "rev-vdW-DF2 against r²SCAN+rVV10": {"on_each_member's_sign": {"agree": 7, "disagree": 0}, "on_each_pair's_order": {"agree": 2, "disagree": 0, "too_close_to_tell": 19}, "mean_absolute_difference_as_percent_of_the_mean_size": 9.1, "mean_absolute_difference_in_changes_between_members_as_percent_of_their_mean_size": 111.8}, "optB88-vdW against r²SCAN+rVV10": {"on_each_member's_sign": {"agree": 7, "disagree": 0}, "on_each_pair's_order": {"agree": 7, "disagree": 2, "too_close_to_tell": 12}, "mean_difference": 96.4, "mean_absolute_difference_as_percent_of_the_mean_size": 27.4, "mean_absolute_difference_in_changes_between_members_as_percent_of_their_mean_size": 241.2}}}, {"quantity": "the lowest temperature at which the precursor by itself goes on depositing if its carbon can also become graphite with no barrier, in K", "methods_and_checks": ["The model has only the film's own surface and buries free carbon only where a quantity says so, so it can miss the decomposition that ends a real window. It assumes that by-products never return, so that an uphill cycle can run, that a dose of Si or B limits itself, and that just one layer of a compound film can react in a cycle, and mixes freely. It also assumes that H and a co-reactant's own species don't crowd the precursor's, though in DFT's layers they do. Many windows rest on that, so a note gives rev-vdW-DF2's value with shared crowding where it differs. Each cycle has its own list of steps, whose choice can change a carbon-bearing precursor's growth hundreds of times, and decide whether there is any. A full layer can jam, since a step's products need their whole size in it, which can give a false lack of growth. Growth can be very sensitive to those sizes: making one residue 7% smaller cut one cycle's a hundredfold, and giving fragments that differ only in H their own sizes, in place of one, moved some onsets by over 200 K, in several functionals alike. Growth counts as the film's where it's near its composition, the precursor doesn't go on depositing with its residues, and no one foreign solid stays favoured, with over one atom a nm² of its foreign elements on the face, through all the doses (in unlimited growth, the precursor's) of the last cycle, or of most of the last ones where they swing. One usually is after some dose, so a real film may be impure. Growth doesn't count as self-limited where a longer dose of the precursor, or of a co-reactant with Al or Zn, was found to raise the deposit steeply, to several layers. All four functionals put every checked deposition from a halide, a carbonyl or RuO4 too far uphill, by about half of its enthalpy's mean size, so a lack of growth, or etching, may be false even where they agree. This model missed our pass mark against published processes (70% of each outcome right, and temperatures within 50 K, better than guessing their median and 75% in order). So did an earlier version, whose cases guided its changes. It ran at its own doses, on flat faces, and is fitted to no case, but wasn't built blind to any. Growth counted, self-limited or not, at any temperature that the paper tried, unless one foreign solid stayed favoured. The figures are rev-vdW-DF2's. Its new cases are too few for a pass. Of 6 processes that grew the metal, it grew it in 3, but all of those are just old cases with one more dose. In 6 that grew an oxide or a nitride, it grew no metal, but nothing else either. For 7 precursors, its temperatures of decomposition were a mean 219 K from the published ones (42% of the absolute temperature; +162 K with its sign), or 120 K (23%; +40 K) if their carbon can become graphite, against 85 K for guessing their median. Many of the published ones are only upper bounds, and one is disputed. On the old cases, which are no test of the changes, it grew the metal in 19 of the 24 that did (RPBE in 4, and rev-vdW-DF2 in 2 if every adsorbate crowds every other), and wrongly in 3 of the 11 that didn't. It was off by 78 K (16%; +58 K) in 18 lowest reported temperatures of growth, against 47 K for guessing, and by 267 K (50%; +255 K) in 8 of decomposition, or 126 K (24%; +37 K) with graphite, against 86 K. Most of the processes that grew the metal burn the ligands of Ru, Rh or Ir, and none confirms the model's growth from a chloride, or of a silicide or an aluminide. The model also missed our pass mark on published processes for Co, Cu, Ni, Pt, W and four nitrides, with no silicide or aluminide among them. They were listed beforehand, but the model was then changed after runs on closely related cycles, and a few weren't calculated. In rev-vdW-DF2 it grew the metal in 13 of 15 that did (7 if every adsorbate crowds every other, and 4 in RPBE), though two of those were only a Cu precursor's own decomposition. The count stayed at 13 until more of nitrogen's steps were added, which made it 14, but that came after these results had been seen, so the gain is no test. It grew the metal in just 2 of 12 more that had been set aside as poorer tests. It grew a conducting nitride in 2 of 10 that did, and only from 450 °C. Of 28 that gave an oxide, another nitride or nothing, it wrongly grew the conductor in 11 (4 with that crowding), and nothing in 14. With O₂ or O₃ as the only co-reactant, all 12 processes of Co, Cu, Ni and W really gave oxides, but it gave the metal in 7. It was off by a mean 122 K (23% of the absolute temperature; +89 K with its sign) in 11 lowest reported temperatures of growth, most of all on the nitrides, against 79 K for guessing their median. In 11 temperatures of decomposition, many only bounds and none on Cu or Ni, it was off by 264 K (51%; +264 K), or 135 K (26%; +84 K) with graphite, against 66 K."], "members": [{"member": "Cu(P(CH3)3)(acac)", "note": "No temperature can be given in RPBE. Perhaps lower in rev-vdW-DF2, r²SCAN+rVV10 and optB88-vdW. The precursor's carbon has no sink in the model's main runs, so any that stays shuts the face, and limits the growth by assumption. A lack of deposition by the precursor alone, or a window's upper end, is therefore no sign that it's stable. In the other limit, if its carbon can also become graphite with no barrier, which may be too easy, the precursor alone first goes on depositing at 50 °C in rev-vdW-DF2.", "rev-vdW-DF2": 323.0, "r²SCAN+rVV10": 323.0, "optB88-vdW": 323.0}, {"member": "Cu(acac)2", "note": "No temperature can be given in RPBE. With shared crowding, 748 K. As the precursor lands, a ligand already lets go of much of its hold on the metal, so its binding includes that, and its first barriers aren't those of the whole molecule. Whether a search finds such a form is partly chance, and can make similar precursors' binding differ by over 2 eV. The precursor's carbon has no sink in the model's main runs, so any that stays shuts the face, and limits the growth by assumption. A lack of deposition by the precursor alone, or a window's upper end, is therefore no sign that it's stable. In the other limit, if its carbon can also become graphite with no barrier, which may be too easy, the precursor alone first goes on depositing at 450 °C in rev-vdW-DF2.", "rev-vdW-DF2": 723.0, "r²SCAN+rVV10": 723.0, "optB88-vdW": 723.0}, {"member": "Cu(dmap)2", "note": "No temperature can be given in RPBE. Perhaps lower in rev-vdW-DF2, r²SCAN+rVV10 and optB88-vdW. Published ALD with this precursor runs at 80 to 175 °C, so any deposition by itself there, and the unlimited growth that follows from it, are probably false. As the precursor lands, a ligand already lets go of much of its hold on the metal, so its binding includes that, and its first barriers aren't those of the whole molecule. Whether a search finds such a form is partly chance, and can make similar precursors' binding differ by over 2 eV. The precursor's carbon has no sink in the model's main runs, so any that stays shuts the face, and limits the growth by assumption. A lack of deposition by the precursor alone, or a window's upper end, is therefore no sign that it's stable. In the other limit, if its carbon can also become graphite with no barrier, which may be too easy, the precursor alone first goes on depositing at 50 °C in rev-vdW-DF2.", "rev-vdW-DF2": 323.0, "r²SCAN+rVV10": 323.0, "optB88-vdW": 323.0}, {"member": "Cu(hfac)(cod)", "note": "No temperature can be given in RPBE. Perhaps lower in rev-vdW-DF2, r²SCAN+rVV10 and optB88-vdW. As the precursor lands, a ligand already lets go of much of its hold on the metal, so its binding includes that, and its first barriers aren't those of the whole molecule. Whether a search finds such a form is partly chance, and can make similar precursors' binding differ by over 2 eV. The precursor's carbon has no sink in the model's main runs, so any that stays shuts the face, and limits the growth by assumption. A lack of deposition by the precursor alone, or a window's upper end, is therefore no sign that it's stable. In the other limit, if its carbon can also become graphite with no barrier, which may be too easy, the precursor alone first goes on depositing at 50 °C in rev-vdW-DF2.", "rev-vdW-DF2": 323.0, "r²SCAN+rVV10": 323.0, "optB88-vdW": 323.0}, {"member": "Cu(hfac)(vtms)", "note": "No temperature can be given in rev-vdW-DF2, r²SCAN+rVV10, optB88-vdW and RPBE. The precursor's carbon has no sink in the model's main runs, so any that stays shuts the face, and limits the growth by assumption. A lack of deposition by the precursor alone, or a window's upper end, is therefore no sign that it's stable. Other residues, or fragments that don't reach bare C, can still shut the face, so that is no sign of stability either."}, {"member": "Cu(hfac)2", "note": "No temperature can be given in rev-vdW-DF2, r²SCAN+rVV10, optB88-vdW and RPBE. As the precursor lands, a ligand already lets go of much of its hold on the metal, so its binding includes that, and its first barriers aren't those of the whole molecule. Whether a search finds such a form is partly chance, and can make similar precursors' binding differ by over 2 eV. The precursor's carbon has no sink in the model's main runs, so any that stays shuts the face, and limits the growth by assumption. A lack of deposition by the precursor alone, or a window's upper end, is therefore no sign that it's stable. Other residues, or fragments that don't reach bare C, can still shut the face, so that is no sign of stability either."}, {"member": "[Cu(Me-amd)]2", "note": "As the precursor lands, a ligand already lets go of much of its hold on the metal, so its binding includes that, and its first barriers aren't those of the whole molecule. Whether a search finds such a form is partly chance, and can make similar precursors' binding differ by over 2 eV. The precursor's carbon has no sink in the model's main runs, so any that stays shuts the face, and limits the growth by assumption. A lack of deposition by the precursor alone, or a window's upper end, is therefore no sign that it's stable. In the other limit, if its carbon can also become graphite with no barrier, which may be too easy, the precursor alone first goes on depositing at 125 °C in rev-vdW-DF2.", "rev-vdW-DF2": 398.0, "r²SCAN+rVV10": 348.0, "optB88-vdW": 398.0, "RPBE": 698.0}, {"member": "[Cu(iPr-amd)]2", "note": "No temperature can be given in RPBE. Perhaps lower in rev-vdW-DF2, r²SCAN+rVV10 and optB88-vdW. As the precursor lands, a ligand already lets go of much of its hold on the metal, so its binding includes that, and its first barriers aren't those of the whole molecule. Whether a search finds such a form is partly chance, and can make similar precursors' binding differ by over 2 eV. The precursor's carbon has no sink in the model's main runs, so any that stays shuts the face, and limits the growth by assumption. A lack of deposition by the precursor alone, or a window's upper end, is therefore no sign that it's stable. In the other limit, if its carbon can also become graphite with no barrier, which may be too easy, the precursor alone first goes on depositing at 50 °C in rev-vdW-DF2.", "rev-vdW-DF2": 323.0, "r²SCAN+rVV10": 323.0, "optB88-vdW": 323.0}], "agreement": {"all methods but RPBE": {"on_each_member's_sign": {"agree": 6, "disagree": 0}, "on_each_pair's_order": {"agree": 5, "disagree": 0, "too_close_to_tell": 10}}, "all methods": {"on_each_member's_sign": {"agree": 6, "disagree": 0}, "on_each_pair's_order": {"agree": 5, "disagree": 0, "too_close_to_tell": 10}}, "r²SCAN+rVV10 against rev-vdW-DF2": {"on_each_member's_sign": {"agree": 6, "disagree": 0}, "on_each_pair's_order": {"agree": 5, "disagree": 0, "too_close_to_tell": 10}, "mean_difference": -8.33, "mean_absolute_difference_as_percent_of_the_mean_size": 2.1, "mean_absolute_difference_in_changes_between_members_as_percent_of_their_mean_size": 11.2}, "optB88-vdW against rev-vdW-DF2": {"on_each_member's_sign": {"agree": 6, "disagree": 0}, "on_each_pair's_order": {"agree": 9, "disagree": 0, "too_close_to_tell": 6}, "mean_difference": 0.0, "mean_absolute_difference_as_percent_of_the_mean_size": 0.0, "mean_absolute_difference_in_changes_between_members_as_percent_of_their_mean_size": 0.0}}}, {"quantity": "the width of the film's window of self-limited growth up to 400 °C, in K (25 for each temperature in it)", "methods_and_checks": ["The model has only the film's own surface and buries free carbon only where a quantity says so, so it can miss the decomposition that ends a real window. It assumes that by-products never return, so that an uphill cycle can run, that a dose of Si or B limits itself, and that just one layer of a compound film can react in a cycle, and mixes freely. It also assumes that H and a co-reactant's own species don't crowd the precursor's, though in DFT's layers they do. Many windows rest on that, so a note gives rev-vdW-DF2's value with shared crowding where it differs. Each cycle has its own list of steps, whose choice can change a carbon-bearing precursor's growth hundreds of times, and decide whether there is any. A full layer can jam, since a step's products need their whole size in it, which can give a false lack of growth. Growth can be very sensitive to those sizes: making one residue 7% smaller cut one cycle's a hundredfold, and giving fragments that differ only in H their own sizes, in place of one, moved some onsets by over 200 K, in several functionals alike. Growth counts as the film's where it's near its composition, the precursor doesn't go on depositing with its residues, and no one foreign solid stays favoured, with over one atom a nm² of its foreign elements on the face, through all the doses (in unlimited growth, the precursor's) of the last cycle, or of most of the last ones where they swing. One usually is after some dose, so a real film may be impure. Growth doesn't count as self-limited where a longer dose of the precursor, or of a co-reactant with Al or Zn, was found to raise the deposit steeply, to several layers. All four functionals put every checked deposition from a halide, a carbonyl or RuO4 too far uphill, by about half of its enthalpy's mean size, so a lack of growth, or etching, may be false even where they agree. This model missed our pass mark against published processes (70% of each outcome right, and temperatures within 50 K, better than guessing their median and 75% in order). So did an earlier version, whose cases guided its changes. It ran at its own doses, on flat faces, and is fitted to no case, but wasn't built blind to any. Growth counted, self-limited or not, at any temperature that the paper tried, unless one foreign solid stayed favoured. The figures are rev-vdW-DF2's. Its new cases are too few for a pass. Of 6 processes that grew the metal, it grew it in 3, but all of those are just old cases with one more dose. In 6 that grew an oxide or a nitride, it grew no metal, but nothing else either. For 7 precursors, its temperatures of decomposition were a mean 219 K from the published ones (42% of the absolute temperature; +162 K with its sign), or 120 K (23%; +40 K) if their carbon can become graphite, against 85 K for guessing their median. Many of the published ones are only upper bounds, and one is disputed. On the old cases, which are no test of the changes, it grew the metal in 19 of the 24 that did (RPBE in 4, and rev-vdW-DF2 in 2 if every adsorbate crowds every other), and wrongly in 3 of the 11 that didn't. It was off by 78 K (16%; +58 K) in 18 lowest reported temperatures of growth, against 47 K for guessing, and by 267 K (50%; +255 K) in 8 of decomposition, or 126 K (24%; +37 K) with graphite, against 86 K. Most of the processes that grew the metal burn the ligands of Ru, Rh or Ir, and none confirms the model's growth from a chloride, or of a silicide or an aluminide. The model also missed our pass mark on published processes for Co, Cu, Ni, Pt, W and four nitrides, with no silicide or aluminide among them. They were listed beforehand, but the model was then changed after runs on closely related cycles, and a few weren't calculated. In rev-vdW-DF2 it grew the metal in 13 of 15 that did (7 if every adsorbate crowds every other, and 4 in RPBE), though two of those were only a Cu precursor's own decomposition. The count stayed at 13 until more of nitrogen's steps were added, which made it 14, but that came after these results had been seen, so the gain is no test. It grew the metal in just 2 of 12 more that had been set aside as poorer tests. It grew a conducting nitride in 2 of 10 that did, and only from 450 °C. Of 28 that gave an oxide, another nitride or nothing, it wrongly grew the conductor in 11 (4 with that crowding), and nothing in 14. With O₂ or O₃ as the only co-reactant, all 12 processes of Co, Cu, Ni and W really gave oxides, but it gave the metal in 7. It was off by a mean 122 K (23% of the absolute temperature; +89 K with its sign) in 11 lowest reported temperatures of growth, most of all on the nitrides, against 79 K for guessing their median. In 11 temperatures of decomposition, many only bounds and none on Cu or Ni, it was off by 264 K (51%; +264 K), or 135 K (26%; +84 K) with graphite, against 66 K."], "members": [{"member": "Cu(P(CH3)3)(acac)", "note": "The precursor's carbon has no sink in the model's main runs, so any that stays shuts the face, and limits the growth by assumption. A lack of deposition by the precursor alone, or a window's upper end, is therefore no sign that it's stable. In the other limit, if its carbon can also become graphite with no barrier, which may be too easy, the precursor alone first goes on depositing at 50 °C in rev-vdW-DF2. Growth counts as self-limited at 200 °C in r²SCAN+rVV10; 175 to 200 °C in optB88-vdW, though it's unlimited at a lower temperature. Only thresholds tell the two apart, so it may still rise in step with the dose. ", "rev-vdW-DF2": 0.0, "r²SCAN+rVV10": 0.0, "optB88-vdW": 0.0, "RPBE": 0.0}, {"member": "Cu(acac)2", "note": "The model keeps such atoms on top, for another dose to remove, so a real film may be less pure, or that solid. As the precursor lands, a ligand already lets go of much of its hold on the metal, so its binding includes that, and its first barriers aren't those of the whole molecule. Whether a search finds such a form is partly chance, and can make similar precursors' binding differ by over 2 eV. The precursor's carbon has no sink in the model's main runs, so any that stays shuts the face, and limits the growth by assumption. A lack of deposition by the precursor alone, or a window's upper end, is therefore no sign that it's stable. In the other limit, if its carbon can also become graphite with no barrier, which may be too easy, the precursor alone first goes on depositing at 450 °C in rev-vdW-DF2.", "r²SCAN+rVV10": 50.0, "optB88-vdW": 125.0, "RPBE": 0.0}, {"member": "Cu(dmap)2", "note": "Published ALD with this precursor runs at 80 to 175 °C, so any deposition by itself there, and the unlimited growth that follows from it, are probably false. As the precursor lands, a ligand already lets go of much of its hold on the metal, so its binding includes that, and its first barriers aren't those of the whole molecule. Whether a search finds such a form is partly chance, and can make similar precursors' binding differ by over 2 eV. The precursor's carbon has no sink in the model's main runs, so any that stays shuts the face, and limits the growth by assumption. A lack of deposition by the precursor alone, or a window's upper end, is therefore no sign that it's stable. In the other limit, if its carbon can also become graphite with no barrier, which may be too easy, the precursor alone first goes on depositing at 50 °C in rev-vdW-DF2.", "rev-vdW-DF2": 0.0, "r²SCAN+rVV10": 0.0, "optB88-vdW": 0.0, "RPBE": 0.0}, {"member": "Cu(hfac)(cod)", "note": "As the precursor lands, a ligand already lets go of much of its hold on the metal, so its binding includes that, and its first barriers aren't those of the whole molecule. Whether a search finds such a form is partly chance, and can make similar precursors' binding differ by over 2 eV. The precursor's carbon has no sink in the model's main runs, so any that stays shuts the face, and limits the growth by assumption. A lack of deposition by the precursor alone, or a window's upper end, is therefore no sign that it's stable. In the other limit, if its carbon can also become graphite with no barrier, which may be too easy, the precursor alone first goes on depositing at 50 °C in rev-vdW-DF2. At 175 to 200 °C in rev-vdW-DF2; 250 °C in optB88-vdW growth counts as unlimited only because it's over 30 atoms a nm². It may be saturated, since one layer of Si or B can reduce about 40. Growth counts as self-limited at 225 to 250 °C in rev-vdW-DF2; 200 to 250 °C in r²SCAN+rVV10; 275 to 300 °C in optB88-vdW, though it's unlimited at a lower temperature. Only thresholds tell the two apart, so it may still rise in step with the dose.", "rev-vdW-DF2": 0.0, "r²SCAN+rVV10": 0.0, "optB88-vdW": 0.0, "RPBE": 0.0}, {"member": "Cu(hfac)(vtms)", "note": "The precursor's carbon has no sink in the model's main runs, so any that stays shuts the face, and limits the growth by assumption. A lack of deposition by the precursor alone, or a window's upper end, is therefore no sign that it's stable. Other residues, or fragments that don't reach bare C, can still shut the face, so that is no sign of stability either.", "RPBE": 0.0}, {"member": "Cu(hfac)2", "note": "As the precursor lands, a ligand already lets go of much of its hold on the metal, so its binding includes that, and its first barriers aren't those of the whole molecule. Whether a search finds such a form is partly chance, and can make similar precursors' binding differ by over 2 eV. The precursor's carbon has no sink in the model's main runs, so any that stays shuts the face, and limits the growth by assumption. A lack of deposition by the precursor alone, or a window's upper end, is therefore no sign that it's stable. Other residues, or fragments that don't reach bare C, can still shut the face, so that is no sign of stability either.", "RPBE": 0.0}, {"member": "[Cu(Me-amd)]2", "note": "The model keeps such atoms on top, for another dose to remove, so a real film may be less pure, or that solid. As the precursor lands, a ligand already lets go of much of its hold on the metal, so its binding includes that, and its first barriers aren't those of the whole molecule. Whether a search finds such a form is partly chance, and can make similar precursors' binding differ by over 2 eV. The precursor's carbon has no sink in the model's main runs, so any that stays shuts the face, and limits the growth by assumption. A lack of deposition by the precursor alone, or a window's upper end, is therefore no sign that it's stable. In the other limit, if its carbon can also become graphite with no barrier, which may be too easy, the precursor alone first goes on depositing at 125 °C in rev-vdW-DF2.", "RPBE": 0.0}, {"member": "[Cu(iPr-amd)]2", "note": "With shared crowding, 25 K. The model keeps such atoms on top, for another dose to remove, so a real film may be less pure, or that solid. As the precursor lands, a ligand already lets go of much of its hold on the metal, so its binding includes that, and its first barriers aren't those of the whole molecule. Whether a search finds such a form is partly chance, and can make similar precursors' binding differ by over 2 eV. The precursor's carbon has no sink in the model's main runs, so any that stays shuts the face, and limits the growth by assumption. A lack of deposition by the precursor alone, or a window's upper end, is therefore no sign that it's stable. In the other limit, if its carbon can also become graphite with no barrier, which may be too easy, the precursor alone first goes on depositing at 50 °C in rev-vdW-DF2. Only thresholds tell the two apart, so it may still rise in step with the dose.", "rev-vdW-DF2": 50.0, "RPBE": 0.0}, {"member": "[CuCl]3", "note": "The model keeps such atoms on top, for another dose to remove, so a real film may be less pure, or that solid. For this halide the functionals may err downhill. rev-vdW-DF2's enthalpy of 1/4 [CuCl]4(g) → Cu(s) + 1/2 Cl2(g) at 25 °C is 0.72 eV, 28% under ωB97M-V's 1.00 (which uses the metal's measured sublimation), and optB88-vdW's is near it. So their growth, above all by the precursor alone, may be false or begin too cold. In rev-vdW-DF2 CuCl's dose is over 10,000 times its vapour pressure at 50 °C, so it would probably just condense there. The model doesn't let it, so any growth there may be false. At 300 to 350 °C in rev-vdW-DF2; 350 °C in r²SCAN+rVV10; 300 to 325 °C in optB88-vdW the cycles don't settle, but swing, and their mean is given. Such swings need the model's uniform layer, and may not be real.", "optB88-vdW": 125.0, "RPBE": 175.0}, {"member": "[CuI]3", "note": "With shared crowding, 75 K. For this halide the functionals may err downhill. rev-vdW-DF2's enthalpy of 1/4 [CuI]4(g) → Cu(s) + 1/2 I2(g) at 25 °C is 0.16 eV, 62% under ωB97M-V's 0.42 (which uses the metal's measured sublimation), and optB88-vdW's is near it. So their growth, above all by the precursor alone, may be false or begin too cold. In rev-vdW-DF2 CuI's dose is over 10,000 times its vapour pressure at 50 to 175 °C, so it would probably just condense there. The model doesn't let it, so any growth there may be false. At 275 °C in r²SCAN+rVV10; 350 °C in RPBE the cycles don't settle, but swing, and their mean is given. Such swings need the model's uniform layer, and may not be real.", "rev-vdW-DF2": 0.0, "r²SCAN+rVV10": 0.0, "optB88-vdW": 50.0, "RPBE": 150.0}]}]}